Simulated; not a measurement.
{"formula": "YPSe3S", "space_group": "P-1", "property": "point defect", "of": {"defect": "interstitial H"}, "method": {"name": "r²SCAN+rVV10 supercell at one k-point, searched from several starting structures in PBEsol, corrected for its size, and set against HSE06's band edges", "program": "VASP 6.6.1, with our DFT code for the band edges and the permittivity, and pydefect 0.10.1 for the correction"}, "notes": ["Charges from +1 to −1 were calculated, in a supercell of 48 atoms whose images lie 11.0 Å apart. There, at one mean-value k-point, away from Γ, VASP relaxed eleven defect structures with PBEsol, and then, with r²SCAN+rVV10, the best at each charge that the defect held. A relaxation stops, often at its first step in the second functional, once it is predicted to gain under 4 meV more in the first or 8 meV in the second, and that gain is counted. One that runs out of steps may have up to 50 meV left. The size correction (after Kumagai and Oba) uses a static permittivity of 5.5 to 10.8 by axis.", "H₂ is taken as no richer than at 1000 K and 1 bar, and all else is at 0 K. Steam and hydrogen's other gaseous compounds are counted only as solids at 0 K, so in a crystal that hydrogen reduces easily the true formation energy is higher.", "Only its likeliest places were calculated, so a lower one may have been missed. Only the nearest neighbours are listed, so longer bonds may be left out.", "The remaining notes are on the crystal's structure and ground state.", "The gap in r²SCAN+rVV10 is typically 20 to 30% too narrow, by our tests."], "caution": "Some of these results are doubtful; see the notes after them.", "values": {"host_band_gap_eV": 2.15, "stable_charges": [1, -1], "further_charges_may_be_stable": true, "transition_levels": [{"charges": "+1/-1", "above_valence_band_eV": 1.54, "below_conduction_band_eV": 0.6}], "formation_energy_with_fermi_level_at_valence_band_top_eV": {"+1": 0.1, "0": 1.7, "-1": 3.19}, "formation_energy_with_fermi_level_in_mid_gap_eV": 1.17, "growth_for_these_energies": {"favours_the_defect": "most", "chemical_potentials_from_elements_at_0_K_eV": {"H": -0.71}, "in_equilibrium_with": ["H₂ gas at 1000 K and 1 bar"]}, "capture_of_a_carrier": {"charge_before": -1, "captures": "hole", "zero_phonon_line_eV": 1.49, "relaxation_energy_eV": 0.64, "mean_phonon_energy_meV": null, "huang_rhys_factor": null, "classical_barrier_to_nonradiative_capture_eV": null, "emission_peak_if_radiative_eV": 0.84, "emission_width_at_300_K_eV": 0.44}}, "structure": {"cell": {"a": 6.664, "b": 6.819, "c": 7.162, "alpha": 84.92, "beta": 88.39, "gamma": 80.21}, "sites": [["Y", "2i", 0.2122, 0.1963, 0.0662], ["P", "2i", 0.3076, 0.7704, 0.7986], ["Se", "2i", 0.0753, 0.0421, 0.7341], ["Se", "2i", 0.1225, 0.533, 0.7679], ["Se", "2i", 0.4276, 0.2614, 0.3846], ["S", "2i", 0.3949, 0.7772, 0.0727]], "relaxed_in": "r²SCAN+rVV10", "starting_structure": "a calculated one from the Open Quantum Materials Database"}, "ground_state": {"method": "r²SCAN+rVV10", "program": "our DFT code", "energy_above_hull_meV_per_atom": 15, "magnetic_order": "none"}, "notes_on_the_results": {"notes": ["Aligned by the mean electrostatic potential, HSE06's valence-band top lies 0.30 eV below r²SCAN+rVV10's, and its conduction-band bottom 0.27 eV above r²SCAN+rVV10's, whose gap is 1.58 eV with the supercell's settings. Unless it is said below, a deep level stays put while those edges move, so its depth changes by that edge's shift.", "The level (+1/−1) takes more than one electron at once, but there the charge 0 lies 0.06 eV higher, so near that a negative U isn't shown.", "At a charge of +1, it has 1 Se at 1.48 Å. At a charge of −1, it has 1 Se at 1.50 Å.", "At a charge of −1 the defect can capture a hole from the valence-band top, which frees 1.49 eV. The atoms then rearrange, by 10.5 amu^½ Å in mass-weighted distance, and give 0.64 eV to phonons, so the emission peaks at 0.84 eV. Of that relaxation, 0.06 eV is the correction for the cell's size, mostly for the ions' polarisation beyond it. The motion and its forces are only those within the cell. An atom moves by 1.5 Å or more, so that distance is too long if a like site lies nearer. By the forces that set off that motion, the phonons' mean energy is 22 meV, and so the Huang–Rhys factor is 29. That makes the band 0.28 eV wide at half its height in the cold, and 0.44 eV at 300 K. The two states' parabolas cross 0.28 eV up, which is the classical barrier to capture without light. Any error in HSE06's gap passes into these energies. This capture is at the level (0/−1), 1.49 eV above the valence-band top and 0.66 eV below the conduction-band bottom. That isn't among the levels above, since the state at a charge of 0 misses being stable by 0.06 eV where it comes nearest. In that state, with one unpaired electron and 59% of the atoms' spin on two Se and one P, it has 1 Se at 1.48 Å. One pair of parabolas doesn't describe so long a move, so the phonons' energy, the Huang–Rhys factor and the barrier can't be trusted. The hole is taken from its band's edge, though by this method it first traps itself in this crystal, by 0.25 eV, which would lower the zero-phonon line by as much. In our tests in GaN, this method's emission peaks were 0.15 to 0.9 eV too low.", "These further numbers aren't settled. At a charge of 0 the search for a trapped electron found one that is bound by 0.70 eV, but only 24% of it lies on its leading atom. The distortion that traps the electron costs 0.54 eV, so that its light would peak at 0.91 eV.", "H is bonded at −1 as it is at +1, so it isn't a hydride there, and the two electrons are on the host.", "The remaining notes are on the crystal's structure and ground state.", "Another structure of this formula, one from OQMD in space group P-1 too but with its atoms arranged differently, lies 13 meV per atom below the crystal."], "on_the_method": {"known_error": "This sort of defect wasn't checked systematically, but donors' levels deeper than 0.1 eV were 0.4 eV from measured ones on average, and anion vacancies' 0.6 eV; formation energies were 0.5 eV off for Schottky and Frenkel pairs, nearly all in halides, and a like calculation of neutral oxygen vacancies was 0.8 eV off."}}, "run_times": {"this_property": ["Our DFT code, r²SCAN single point (12 atoms, 36 k-points): 11 s on 4 vCPUs (AMD EPYC).", "Our DFT code, r²SCAN single point (12 atoms, 140 k-points): 12 s on 16 vCPUs (AMD EPYC).", "Our DFT code, r²SCAN single point with band energies, 2 runs (12 atoms, 36 k-points): 9 s (bands at 66 k-points) and 17 s (bands at 126 k-points) on 16 vCPUs (AMD EPYC).", "Our DFT code, r²SCAN single point with band energies, 3 runs (12 atoms): from 16 s (60 k-points, bands at 4 k-points) to 18 s (36 k-points, bands at 15 k-points) on 4 vCPUs (AMD EPYC), summing to 51 s.", "Our DFT code, HSE06 single point with band energies (12 atoms, 36 k-points, bands at 5 k-points): 3.5 min on 16 vCPUs (AMD EPYC).", "Our DFT code, r²SCAN DFPT Γ-point phonons, permittivity and Born charges with their ground state (12 atoms, 48 k-points, further k-points of its own for the field's response): 71 s on 16 vCPUs (Intel Xeon).", "pydefect, finite-size charge corrections, 17 runs: 2 to 3 s each on 4 vCPUs, summing to 49 s.", "Its runs, timed or not, include those on the perfect crystal, and any on an element, but not those behind its hull of competing phases."]}}